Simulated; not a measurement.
{"formula": "Cs2Se5", "space_group": "P2_12_12_1", "property": "band gap", "method": {"name": "HSE06, without phonons or spin–orbit coupling, but for the values that name the coupling", "program": "dft", "known_error": "In our tests on 150 semiconductors to which it gave 1 to 4 eV, HSE06 missed the measured gap by 0.3 eV on average, and was up to about 1 eV too narrow in ionic ones."}, "values": {"band_gap_eV": 1.72, "gap_type": "direct", "valence_top_at": "Γ", "conduction_bottom_at": "Γ", "least_direct_gap_eV": 1.72, "band_gap_with_spin_orbit_eV": 1.68}, "structure": {"cell": {"a": 7.037, "b": 7.422, "c": 18.608}, "sites": [["Cs", "4a", 0.0832, 0.252, 0.1591], ["Cs", "4a", 0.1132, 0.4178, 0.5135], ["Se", "4a", 0.0416, 0.6232, 0.7994], ["Se", "4a", 0.0661, 0.7553, 0.1605], ["Se", "4a", 0.0727, 0.3695, 0.8764], ["Se", "4a", 0.0981, 0.9229, 0.5183], ["Se", "4a", 0.2519, 0.8463, 0.8473]], "relaxed_in": "r²SCAN+rVV10", "starting_structure": "a calculated one from the Materials Project"}, "ground_state": {"method": "r²SCAN+rVV10", "program": "dft", "energy_above_hull_meV_per_atom": 0, "band_gap_eV": 1.11, "magnetic_order": "none"}, "notes_on_the_results": {"notes": ["The gap with spin–orbit coupling is HSE06's, less the 0.04 eV that the coupling takes from the gap in r²SCAN on this structure."]}, "run_times": {"this_property": ["HSE06 single point with band energies (28 atoms, 8 k-points, bands at 4 k-points): 75 s on 32 vCPUs (Intel Xeon).", "r²SCAN single point, 2 runs (28 atoms): 29 s (12 k-points) and 66 s (48 k-points) on 4 vCPUs.", "r²SCAN single point with band energies (28 atoms, 12 k-points, bands at 33 k-points): 2.2 min on 4 vCPUs (Intel Xeon 6975P-C).", "r²SCAN single point with band energies (28 atoms, 12 k-points, bands at 4 k-points): 11 s on 16 vCPUs (AMD EPYC).", "r²SCAN+SOC single point with band energies (28 atoms, 12 k-points, with a search for the band edges over many further k-points): 8.0 min on 16 vCPUs (AMD EPYC).", "Together these used 3.1 vCPU-hours.", "Of these, the runs added for a study of the band edges with spin–orbit coupling (methods run: r²SCAN, r²SCAN+SOC) used 2.4 vCPU-hours.", "A calculation may also rest on runs that weren't added for it."]}}